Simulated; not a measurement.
{"formula": "Y2InGa3", "space_group": "Fmmm", "property": "electric field gradients and quadrupole couplings", "method": {"name": "r²SCAN", "program": "dft", "known_error": "In our tests on 74 crystals, 83 quadrupole couplings of various elements lay typically 10% from the measured ones, and within 25% four times in five, though small ones can be far off."}, "notes": ["The gradients are for atoms at rest. Vzz is the tensor's principal value of largest size. A coupling is the size of eQVzz/h, for the isotope's tabulated quadrupole moment Q (Stone, IAEA, INDC(NDS)-0833, 2021). A site's number counts its element's sites in the structure's order.", "Spin–orbit coupling is left out, which can move the gradients at and beside In. In our tests it moved some heavy elements' by next to nothing, and Bi's in Bi₂Se₃ by over half."], "caution": "Some of these results are doubtful; see the notes after them.", "values": {"sites": {"Y1": {"Vzz_1e21_V_per_m2": 1.13, "asymmetry": 0.58}, "Y2": {"Vzz_1e21_V_per_m2": 1.0, "asymmetry": 0.71}, "In": {"Vzz_1e21_V_per_m2": null}, "Ga1": {"Vzz_1e21_V_per_m2": -0.95, "asymmetry": 0.81, "Vzz_axis": "along b", "isotope": "69Ga", "quadrupole_coupling_size_MHz": 3.94, "highest_NQR_line_MHz": 2.17}, "Ga2": {"Vzz_1e21_V_per_m2": -0.81, "asymmetry": 0.71, "Vzz_axis": "at 25° to its shortest bond (to Ga)", "isotope": "69Ga", "quadrupole_coupling_size_MHz": 3.37, "highest_NQR_line_MHz": 1.82}}}, "structure": {"cell": {"a": 8.347, "b": 8.604, "c": 14.906}, "sites": [["Y", "8f", 0.25, 0.25, 0.25], ["Y", "8g", 0.2478, 0, 0], ["In", "8i", 0, 0, 0.3336], ["Ga", "8i", 0, 0, 0.1617], ["Ga", "16m", 0, 0.2425, 0.0807]], "relaxed_in": "r²SCAN", "starting_structure": "a calculated one from the Alexandria database"}, "ground_state": {"method": "r²SCAN", "program": "dft", "energy_above_hull_meV_per_atom": 65, "magnetic_order": "none"}, "notes_on_the_results": {"notes": ["In 10²¹ V/m², Vzz comes out as +0.46 (asymmetry 0.94) at In. That isn't given as a value, since it changes much with the k-points.", "At Ga1, a coarser mesh of k-points changes the gradient by 8%.", "At Ga2, a coarser mesh of k-points changes the gradient by 12%.", "By Löwdin's projections, Ga1's p orbital along the axis of Vzz holds 0.79 electrons, and the two across it 0.84 each on average; Ga2's p orbital along the axis of Vzz holds 0.79 electrons, and the two across it 0.84 each on average. These counts move charge from anions to cations, so they compare only between sites with like neighbours, and to about 0.03 electron. In our tests an imbalance of under 0.2 electron followed the gradient poorly.", "At Y1 and Y2, a coarser mesh of k-points may change the gradient by up to a quarter, or by 0.04 × 10²¹ V/m² where it is small.", "Where the asymmetry is near 1, Vzz's sign and axis say little.", "The remaining notes are on the crystal's structure and ground state.", "The crystal's relaxation moved far from the starting structure."]}, "run_times": {"this_property": ["r²SCAN single point with electric field gradients, 2 runs (12 atoms): 10 s (360 k-points) and 11 s (720 k-points) on 16 vCPUs (AMD EPYC).", "r²SCAN single point (12 atoms, 360 k-points): 10 s on 16 vCPUs (AMD EPYC).", "Together these used 8.3 vCPU-minutes."]}}